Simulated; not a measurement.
{"formula": "TaAs", "space_group": "I4_1md", "property": "shifts of the vibrations at Γ with pressure", "method": {"name": "harmonic modes at Γ, from force constants by perturbation theory in r²SCAN, in cells with 2% less and more volume, with the shape and atoms relaxed", "program": "Our DFT code, with our own scripts for the modes and their slopes", "known_error": "In our only test on a metal, Sb, the slope was nearly twice the measured one, while in 14 insulators without moments, half of 62 measured slopes, all under 10 cm⁻¹ per GPa, were met within 0.4."}, "notes": ["A Grüneisen parameter is −d ln ν/d ln V, and a slope is that times the frequency over the bulk modulus, both at zero pressure and 0 K.", "In our tests, two codes' Grüneisen parameters differed by up to 0.15 for lines above 170 cm⁻¹, and mostly by up to 0.4 for those from 90 to 150, and none under 90 was compared. For a line near 90 cm⁻¹ that pressure softens fast, they were −5.9 and −4.4.", "The k-points can move a metal's low modes far: in our tests a denser mesh raised one by half in one metal, and made a large imaginary one real in another.", "The values leave out spin–orbit coupling."], "caution": "Some of these results are doubtful; see the notes after them.", "values": {"highest_mode_slope_cm-1_per_GPa": 1.8, "highest_mode_gruneisen_parameter": 1.32, "least_gruneisen_parameter_of_modes_from_50_cm-1": 1.3, "modes": [{"frequency_cm-1": 125, "symmetry": "E", "allowed_in": "Raman and infrared", "gruneisen_parameter": 1.3, "slope_cm-1_per_GPa": 0.9, "kinetic_energy_and_motion": "Ta 79%, As 21%"}, {"frequency_cm-1": 169, "symmetry": "B1", "allowed_in": "Raman", "gruneisen_parameter": 1.8, "slope_cm-1_per_GPa": 1.6, "kinetic_energy_and_motion": "Ta 99%"}, {"frequency_cm-1": 228, "symmetry": "E", "allowed_in": "Raman and infrared", "gruneisen_parameter": 1.71, "slope_cm-1_per_GPa": 2.1, "kinetic_energy_and_motion": "As 73%, Ta 27%; stretches Ta–As"}, {"frequency_cm-1": 249, "symmetry": "E", "allowed_in": "Raman and infrared", "gruneisen_parameter": 2.02, "slope_cm-1_per_GPa": 2.7, "kinetic_energy_and_motion": "As 77%, Ta 23%; stretches Ta–As"}, {"frequency_cm-1": 250, "symmetry": "A1", "allowed_in": "Raman and infrared", "gruneisen_parameter": 1.34, "slope_cm-1_per_GPa": 1.8, "kinetic_energy_and_motion": "As 71%, Ta 29%; stretches Ta–As"}, {"frequency_cm-1": 259, "symmetry": "B1", "allowed_in": "Raman", "gruneisen_parameter": 1.32, "slope_cm-1_per_GPa": 1.8, "kinetic_energy_and_motion": "As 99%"}], "bulk_modulus_GPa": 186, "percent_change_of_axes_for_1_percent_of_volume": {"a": 0.28, "c": 0.44}}, "structure": {"cell": {"a": 3.442, "c": 11.713}, "sites": [["Ta", "4a", 0, 0, 0], ["As", "4a", 0, 0, 0.4174]], "relaxed_in": "r²SCAN", "starting_structure": "a calculated one from the Materials Project"}, "measured": ["The measured highest Raman-active phonon that isn't an LO mode is 261 cm⁻¹, at room temperature, by polarised Raman scattering, on a single crystal (Liu et al., arXiv:1506.04509, 2015).", "A measured frequency includes anharmonicity, which a harmonic one leaves out, and a mode that the measurement doesn't see can lie higher."], "ground_state": {"method": "r²SCAN", "program": "our DFT code", "energy_above_hull_meV_per_atom": 0, "magnetic_order": "none"}, "notes_on_the_results": {"notes": ["If it's really a metal, free electrons largely hide the infrared lines.", "A separate calculation of its harmonic spectrum, by frozen waves, found no imaginary mode at its own wavevectors.", "The remaining notes are on the crystal's structure and ground state.", "Only estimates put some other structures of this formula higher, so one may still be lower. They rest partly on a stored DFT result in VASP's r²SCAN, shifted by a fit to the scale of our DFT code's r²SCAN, and partly on a structure that a learned potential relaxed, and DFT didn't.", "The ground state's bands, in r²SCAN, touch or overlap only slightly, and that functional can close a real gap."]}, "run_times": {"this_property": ["Our DFT code, r²SCAN relaxation in a fixed cell, 5 runs (4 atoms, 3,087 k-points): from 8 s (1 step) to 27 s (3 steps) on 16 vCPUs, summing to 80 s.", "Our DFT code, r²SCAN DFPT Γ-point phonons with their ground state, 3 runs (4 atoms, 3,087 k-points): 5.3 to 8.9 min each on 16 vCPUs, summing to 23 min.", "Together these used 6.5 vCPU-hours."]}}